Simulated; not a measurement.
{"formula": "Hf2Sb2S7", "space_group": "Imm2", "property": "electric field gradients and quadrupole couplings", "method": {"name": "r²SCAN+rVV10", "program": "dft", "known_error": "In our tests on 74 crystals, 83 quadrupole couplings of various elements lay typically 10% from the measured ones, and within 25% four times in five, though small ones can be far off."}, "notes": ["The gradients are for atoms at rest. Vzz is the tensor's principal value of largest size. A coupling is the size of eQVzz/h, for the isotope's tabulated quadrupole moment Q (Stone, IAEA, INDC(NDS)-0833, 2021). A site's number counts its element's sites in the structure's order.", "Spin–orbit coupling is left out, which can move the gradients at and beside Hf and Sb. In our tests it moved some heavy elements' by next to nothing, and Bi's in Bi₂Se₃ by over half.", "The remaining notes are on the crystal's structure and ground state.", "The gap in r²SCAN+rVV10 is typically 20 to 30% too narrow, by our tests."], "caution": "Some of these results are doubtful; see the notes after them.", "structure": {"cell": {"a": 3.657, "b": 13.549, "c": 11.287}, "sites": [["Hf", "2a", 0, 0, 0], ["Hf", "2b", 0, 0.5, 0.2073], ["Sb", "4d", 0, 0.2152, 0.4946], ["S", "2a", 0, 0, 0.5453], ["S", "4d", 0, 0.1114, 0.8259], ["S", "4d", 0, 0.3078, 0.1411], ["S", "4d", 0, 0.3897, 0.5859]], "relaxed_in": "r²SCAN+rVV10", "starting_structure": "a calculated one from the Alexandria database"}, "values": {"sites": {"Hf1": {"Vzz_1e21_V_per_m2": -18.4, "asymmetry": 0.34, "isotope": "177Hf", "quadrupole_coupling_size_MHz": 1502, "highest_NQR_line_MHz": 318}, "Hf2": {"Vzz_1e21_V_per_m2": 4.47, "asymmetry": 0.61, "isotope": "177Hf", "quadrupole_coupling_size_MHz": 364, "highest_NQR_line_MHz": 75.0}, "Sb": {"Vzz_1e21_V_per_m2": -22.1, "asymmetry": 0.48, "Vzz_axis": "at 50° to its shortest bond (to S)", "isotope": "121Sb", "quadrupole_coupling_size_MHz": 290, "highest_NQR_line_MHz": 83.4}, "S1": {"Vzz_1e21_V_per_m2": 1.75, "asymmetry": 0.83, "isotope": "33S", "quadrupole_coupling_size_MHz": 2.94, "highest_NQR_line_MHz": 1.63}, "S2": {"Vzz_1e21_V_per_m2": -4.42, "asymmetry": 0.63, "isotope": "33S", "quadrupole_coupling_size_MHz": 7.41, "highest_NQR_line_MHz": 3.95}, "S3": {"Vzz_1e21_V_per_m2": -15.0, "asymmetry": 0.14, "isotope": "33S", "quadrupole_coupling_size_MHz": 25.2, "highest_NQR_line_MHz": 12.6}, "S4": {"Vzz_1e21_V_per_m2": 9.53, "asymmetry": 0.19, "isotope": "33S", "quadrupole_coupling_size_MHz": 16.0, "highest_NQR_line_MHz": 8.04}}}, "ground_state": {"method": "r²SCAN+rVV10", "program": "dft", "energy_above_hull_meV_per_atom": 116, "magnetic_order": "none"}, "notes_on_the_results": {"notes": ["By Löwdin's projections, Sb's p orbital along the axis of Vzz holds 0.95 electrons, and the two across it 0.74 each on average. These counts move charge from anions to cations, so they compare only between sites with like neighbours, and to about 0.03 electron. In our tests such counts followed large changes of a gradient, but not always those of about 10%.", "Where the asymmetry is near 1, Vzz's sign and axis say little.", "The remaining notes are on the crystal's structure and ground state.", "The crystal's relaxation moved far from the starting structure."]}, "run_times": {"this_property": ["r²SCAN+rVV10 single point with electric field gradients (11 atoms, 160 k-points): 46 s on 4 vCPUs (AMD EPYC).", "r²SCAN+rVV10 single point (11 atoms, 160 k-points): 55 s on 4 vCPUs (AMD EPYC).", "Together these used 6.7 vCPU-minutes."]}}